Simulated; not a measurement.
{"formula": "RbHgGaF6", "space_group": "P312", "property": "band gap", "method": {"name": "HSE06, without phonons or spin–orbit coupling, but for the values that name the coupling", "program": "dft"}, "notes": ["HSE06's band edges were sought on its k-mesh, at points where the ground state's bands lie at or near their edges, and where its own levels pointed to a narrower gap. So a place that symmetry doesn't fix is usually taken from those bands, and is only rough.", "The change that spin–orbit coupling makes to the gap is from HSE06 made self-consistent with it.", "Coordinates of k are in the reciprocal axes of the conventional cell."], "values": {"band_gap_eV": 5.18, "gap_type": "indirect, but nearly direct", "valence_top_at": "near k = (0, 0, 0.27)", "conduction_bottom_at": "Γ", "least_direct_gap_eV": 5.19, "least_direct_gap_at": "Γ", "band_gap_with_spin_orbit_eV": 5.02, "least_direct_gap_with_spin_orbit_eV": 5.03}, "structure": {"cell": {"a": 5.711, "c": 5.807}, "sites": [["Rb", "1a", 0, 0, 0], ["Hg", "1d", "1/3", "2/3", 0.5], ["Ga", "1f", "2/3", "1/3", 0.5], ["F", "6l", 0.4016, 0.0524, 0.687]], "relaxed_in": "r²SCAN", "starting_structure": "a calculated one from the Alexandria database"}, "ground_state": {"method": "r²SCAN", "program": "dft", "energy_above_hull_meV_per_atom": 29, "band_gap_eV": 3.78, "band_gap_with_spin_orbit_eV": 3.62, "magnetic_order": "none"}, "notes_on_the_results": {"notes": ["At their nearest, the two edges' k-points lie 0.29 Å⁻¹ apart."], "on_the_method": {"known_error": "In our tests on ten ionic halides to which it gave 4 to 6 eV, HSE06 was 1.1 to 2.6 eV narrower than the measured band gap."}}, "run_times": {"this_property": ["HSE06 single point with band energies, 2 runs (9 atoms): 6 s (3×3×3 k-mesh, bands at 1 k-point) and 22 s (4×4×4 k-mesh, bands at 2 k-points) on 16 vCPUs.", "HSE06+SOC single point with band energies (9 atoms, 3×3×3 k-mesh, bands at 1 k-point): 79 s on 16 vCPUs (Intel Xeon).", "Together these used 29 vCPU-minutes."]}}